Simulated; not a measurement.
{"formula": "Ca2Nb2O7", "space_group": "P2_1", "property": "vacancy", "of": {"defect": "O vacancy", "site": ["O", "2a", 0.3664, 0.7328, 0.1149], "charge": 0}, "method": {"name": "r²SCAN supercell, relaxed in a fixed cell", "program": "dft", "known_error": "In 25 pure metals the vacancy's energy was 0.3 eV from the measured one on average and up to 1.1 eV off, and O's in twelve oxides 0.8 eV and up to 1.9; no alloy or metallic compound was checked, and of magnetic compounds only two oxides, whose O vacancies were 0.3 and 0.9 eV too high."}, "notes": ["It is in a supercell of 88 atoms that repeats every 9.4 Å.", "In the compound the chemical potential of O is at most its element's, and wherever it is lower, the vacancy costs less by as much.", "Only the neutral defect was calculated, though in a crystal with a gap a charged one may cost less.", "An element's sites are numbered in the order in which the structure lists them.", "The remaining notes are on the crystal's structure and ground state.", "In a wide-gap oxide of Ti, V, Nb, Ta, Mo or W, the gap in r²SCAN is typically 0 to 15% below the measured edge of absorption, by our tests."], "structure": {"cell": {"a": 7.677, "b": 5.484, "c": 13.432, "beta": 98.31}, "sites": [["Ca", "2a", 0.1398, 0, 0.0661], ["Ca", "2a", 0.23, 0.4196, 0.4144], ["Ca", "2a", 0.2829, 0.9034, 0.6233], ["Ca", "2a", 0.3581, 0.4278, 0.8982], ["Nb", "2a", 0.0323, 0.4177, 0.616], ["Nb", "2a", 0.0784, 0.9368, 0.823], ["Nb", "2a", 0.4119, 0.4411, 0.1742], ["Nb", "2a", 0.4739, 0.9171, 0.382], ["O", "2a", 0.0163, 0.0981, 0.6807], ["O", "2a", 0.05, 0.6866, 0.52], ["O", "2a", 0.0731, 0.206, 0.9047], ["O", "2a", 0.1171, 0.611, 0.7244], ["O", "2a", 0.1358, 0.716, 0.9269], ["O", "2a", 0.1729, 0.3327, 0.1941], ["O", "2a", 0.2225, 0.9837, 0.3899], ["O", "2a", 0.2716, 0.3151, 0.5873], ["O", "2a", 0.3269, 0.0067, 0.8022], ["O", "2a", 0.3664, 0.7328, 0.1149], ["O", "2a", 0.4128, 0.2374, 0.0617], ["O", "2a", 0.4277, 0.5947, 0.3215], ["O", "2a", 0.4608, 0.6849, 0.5213], ["O", "2a", 0.4964, 0.608, 0.7274]], "relaxed_in": "r²SCAN", "starting_structure": "a calculated one from the Materials Project"}, "values": {"formation_energy_with_its_atom_put_in_its_element_eV": 5.82, "the_same_with_no_atom_moved_eV": 6.6, "element_as": "O₂ molecules", "change_of_net_moment_muB": 0.0}, "ground_state": {"method": "r²SCAN", "program": "dft", "energy_above_hull_meV_per_atom": 0, "magnetic_order": "none"}, "notes_on_the_results": {"notes": ["Of the sites that DFT relaxed, the cheapest is O10.", "Relaxing moves the nearest atom, Nb, by 0.49 Å outwards. The only distance that shortens by 0.4 Å or more, to under 3.6 Å, is Nb–O, from 2.30 to 1.84 Å.", "The crystal's gap in r²SCAN is 3.60 eV, and the vacancy leaves 2.0 electrons in levels about 0.1 eV under the conduction band. In so small a cell, the vacancy's energy can lie 0.5 eV from a lone one's.", "A learned potential (PET-OMat) gave DFT its first guesses. It also pushed the atoms around this vacancy to look for other minima, and the lowest that it reached in that way led DFT to the same energy as another starting structure. From the undistorted crystal, DFT reached the same energy. Also relaxed: O5 from the undistorted crystal, 0.07 eV higher (its largest move is O's 0.24 Å and its highest filled level lies about 3.4 eV above the valence band); O9 from the undistorted crystal, 0.21 eV higher (its largest move is Ca's 0.33 Å, its shortest new contact is Ca–O at 2.89 Å and its highest filled level lies about 2.9 eV above the valence band); O5 from its first guess, 0.29 eV higher (its largest move is O's 0.35 Å and its highest filled level lies about 3.5 eV above the valence band); O14, 0.37 eV higher; O13, 0.39 eV higher; O8, 0.40 eV higher; O4, 0.43 eV higher; O2, 0.44 eV higher; O6 from the undistorted crystal, 0.45 eV higher; O11, 0.47 eV higher; O3 from its first guess, 0.47 eV higher; O12 from the undistorted crystal, 0.61 eV higher; and 3 more. A further site was relaxed only with that potential, which can't rule out O7."]}, "run_times": {"this_property": ["The learned potential PET-OMat, relaxations of a supercell with a vacancy (87 atoms, 14 defect positions): 14 min on 16 vCPUs (AMD EPYC).", "r²SCAN relaxation in a fixed cell, 34 runs (9 k-points): from 58 s (87 atoms, 6 steps) to 10 min (87 atoms, spin-polarised, 29 steps) on 16 vCPUs (AMD EPYC), summing to 77 min.", "r²SCAN single point, 72 runs: from 28 s (87 atoms, 9 k-points) to 2.8 min (87 atoms, 9 k-points, spin-polarised) on 16 vCPUs (AMD EPYC), summing to 1.8 h.", "r²SCAN single point (44 atoms, 18 k-points): 47 s on 4 vCPUs (AMD EPYC).", "Together these used 54 vCPU-hours.", "Its runs, timed or not, include those on the perfect crystal, but not any shared ones behind its element's energy."]}}